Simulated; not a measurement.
{"formula": "Ti3Sn7O20", "space_group": "Cmmm", "property": "dielectric response", "method": {"name": "r²SCAN perturbation theory, at 0 K", "program": "dft", "known_error": "In our tests against measurements, in r²SCAN, electronic permittivities under 5, in transition metals' compounds, were typically 10% off (4 crystals), and static ones from 20 to 40 were 16% off (20, mostly measured at room temperature)."}, "notes": ["The indices and the reflectance, at normal incidence, hold well below the gap and above the vibrations, and the polarisability is by Clausius and Mossotti's relation. A single permittivity is a mean over directions, and the single index and the reflectance follow from the mean electronic permittivity. The principal indices are listed lowest first, and the birefringence is their spread.", "Tensors have x along a and y in the plane of a and b, and a Born tensor is that of the atom at its site's listed position, with a row for each direction of the field. An element's sites are numbered in the structure's order.", "The listed frequencies are harmonic, at Γ and transverse, with each degenerate set given once. Stability away from Γ wasn't calculated.", "The values leave out spin–orbit coupling.", "The remaining notes are on the crystal's structure and ground state.", "The gap in r²SCAN is typically 20 to 30% too narrow, by our tests."], "structure": {"cell": {"a": 6.657, "b": 6.662, "c": 15.678}, "sites": [["Ti", "2a", 0, 0, 0], ["Ti", "4l", 0, 0.5, 0.2995], ["Sn", "2c", 0.5, 0, 0.5], ["Sn", "4k", 0, 0, 0.1993], ["Sn", "4k", 0, 0, 0.3975], ["Sn", "4l", 0, 0.5, 0.0995], ["O", "4h", 0.1942, 0, 0.5], ["O", "4i", 0, 0.2972, 0], ["O", "8n", 0, 0.3088, 0.2032], ["O", "8n", 0, 0.3092, 0.3955], ["O", "8o", 0.1912, 0, 0.0959], ["O", "8o", 0.2029, 0, 0.2987]], "relaxed_in": "r²SCAN", "starting_structure": "a calculated one from the Materials Project"}, "values": {"static_permittivity": 21.7, "electronic_permittivity": 4.79, "ionic_permittivity": 17.0, "refractive_index": 2.19, "principal_refractive_indices": [2.13, 2.159, 2.277], "birefringence": 0.146, "reflectance_below_the_gap": 0.139, "electronic_polarisability_Å3_per_formula_unit": 46.4, "static_permittivity_tensor": [[23.3, 0, 0], [0, 22.1, 0], [0, 0, 19.8]], "electronic_permittivity_tensor": [[4.66, 0, 0], [0, 4.54, 0], [0, 0, 5.18]], "born_charges_e": [{"site": "Ti1", "mean": 5.97, "tensor": [[4.99, 0, 0], [0, 6.37, 0], [0, 0, 6.55]]}, {"site": "Ti2", "mean": 5.93, "tensor": [[6.32, 0, 0], [0, 4.9, 0], [0, 0, 6.56]]}, {"site": "Sn1", "mean": 4.37, "tensor": [[4.41, 0, 0], [0, 3.12, 0], [0, 0, 5.58]]}, {"site": "Sn2", "mean": 4.5, "tensor": [[3.93, 0, 0], [0, 4.87, 0], [0, 0, 4.69]]}, {"site": "Sn3", "mean": 4.62, "tensor": [[4.26, 0, 0], [0, 4.96, 0], [0, 0, 4.62]]}, {"site": "Sn4", "mean": 4.49, "tensor": [[4.87, 0, 0], [0, 3.92, 0], [0, 0, 4.69]]}, {"site": "O1", "mean": -2.27, "tensor": [[-2.76, 0, 0], [0, -1.4, 0], [0, 0, -2.65]]}, {"site": "O2", "mean": -2.5, "tensor": [[-1.34, 0, 0], [0, -4.14, 0], [0, 0, -2.02]]}, {"site": "O3", "mean": -2.49, "tensor": [[-1.37, 0, 0], [0, -3.1, -0.67], [0, -0.67, -2.98]]}, {"site": "O4", "mean": -2.5, "tensor": [[-1.37, 0, 0], [0, -3.1, 0.57], [0, 0.65, -3.02]]}, {"site": "O5", "mean": -2.49, "tensor": [[-3.12, 0, -0.68], [0, -1.38, 0], [-0.68, 0, -2.97]]}, {"site": "O6", "mean": -2.5, "tensor": [[-4.13, 0, -0.05], [0, -1.35, 0], [0, 0, -2.01]]}], "infrared_active_frequencies_cm-1": [78, 78, 120, 124, 147, 171, 206, 224, 228, 229, 239, 242, 273, 280, 287, 288, 298, 325, 326, 332, 345, 381, 432, 447, 475, 482, 485, 528, 528, 548, 566, 570, 576, 581, 594, 602, 609, 671, 689, 707, 758], "permittivity_that_each_adds": [0.0, 0.04, 0.21, 0.02, 0.09, 0.08, 0.16, 1.09, 0.17, 3.06, 3.1, 0.8, 0.55, 0.49, 0.22, 0.0, 0.38, 0.05, 0.2, 0.0, 1.68, 2.8, 0.04, 0.09, 0.0, 0.16, 0.29, 0.0, 0.03, 0.05, 0.63, 0.33, 0.0, 0.0, 0.0, 0.0, 0.16, 0.0, 0.0, 0.0, 0.0], "other_optical_frequencies_cm-1": [76, 81, 121, 126, 131, 170, 170, 174, 199, 206, 236, 238, 248, 256, 271, 286, 288, 292, 297, 306, 325, 329, 335, 379, 385, 398, 404, 432, 448, 488, 499, 527, 538, 553, 557, 572, 580, 581, 596, 597, 607, 670, 710, 724, 757, 773], "highest_polar_longitudinal_frequency_cm-1": 766}, "ground_state": {"method": "r²SCAN", "program": "dft", "energy_above_hull_meV_per_atom": 30, "magnetic_order": "none"}, "notes_on_the_results": {"notes": ["Of the 17.0 that the ions add to the mean permittivity, 3.10 comes from the vibration at 239 cm⁻¹ (kinetic energy 80% O and 20% Sn), 3.06 from that at 229 cm⁻¹ (85% O and 13% Sn) and 2.80 from that at 381 cm⁻¹ (69% O and 30% Sn). The lowest vibration that adds 0.1 or more is at 120 cm⁻¹ (64% Sn and 33% Ti), and adds 0.21. The polar vibrations' mean frequency, weighted by what each adds and taken over inverse squares, is 265 cm⁻¹.", "The lowest optical vibration's kinetic energy is 64% Sn, 21% Ti and 15% O, and the highest one's 100% O.", "The structure's symmetry forbids piezoelectricity."]}, "run_times": {"this_property": ["r²SCAN DFPT Γ-point phonons, permittivity and Born charges with their ground state (30 atoms, 50 k-points, further k-points of its own for the field's response): 5.3 min on 4 vCPUs (AMD EPYC 9R45)."]}}